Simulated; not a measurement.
{"formula": "Cu2CoSnS4", "space_group": "I-42m", "property": "the optical frequencies, with the atoms that move in each", "method": {"name": "lattice dynamics at Γ, starting from the crystal as relaxed in BEEF-vdW", "program": "VASP 6.6.1", "run_in": "BEEF-vdW", "as_run": ["VASP calculated the vibrations at Γ from displacements in BEEF-vdW, for the relaxed crystal, in its magnetic order and averaged over that order's domains."], "in_general": "The harmonic frequencies at the zone centre of the primitive cell are calculated in the ground state's own method and magnetic order, for a metal or an insulator. They leave out the longitudinal shift, anharmonicity and the rest of the zone, so they can't show that a crystal is stable. Against 15 or more crystals' measurements, r²SCAN's and HSE06's highest frequency was typically 2 or 3% off, more if soft. Our DFT code gives the force constants, or VASP the forces on displaced atoms, from which our own scripts take them. The scripts impose the crystal's symmetry and the acoustic sum rule, and find the modes."}, "notes": ["VASP calculated the vibrations at Γ from displacements in BEEF-vdW, for the relaxed crystal, in its magnetic order and averaged over that order's domains."], "structure": {"cell": {"a": 5.456, "c": 10.871}, "sites": [["Cu", "4d", 0, 0.5, 0.25], ["Co", "2a", 0, 0, 0], ["Sn", "2b", 0, 0, 0.5], ["S", "8i", 0.234, 0.234, 0.1301]], "relaxed_in": "BEEF-vdW", "starting_structure": "a measured one from the Crystallography Open Database"}, "values": {"lowest_optical_vibration_at_Γ_in_cm⁻¹": 77, "highest_vibration_at_Γ_without_the_longitudinal_shift_in_cm⁻¹": 311}, "notes_on_the_results": {"notes": ["Optical vibrations at Γ in cm⁻¹, each with the element that has the largest share of its kinetic energy: 77 (×2, 51% Cu), 78 (92% Cu), 101 (×2, 68% Cu), 106 (48% Sn), 145 (68% Cu), 156 (×2, 38% Co), 228 (×2, 75% S), 255 (100% S), 256 (100% S), 280 (92% S), 284 (×2, 78% S), 290 (57% S), 290 (100% S), 299 (×2, 81% S), 311 (86% S). In a polar crystal these are the transverse frequencies.", "Each element's frequency in cm⁻¹, if one of its atoms moved in every primitive cell, all in step, with the other atoms held, as a root mean square over sites and directions: Cu 119, Co 185, Sn 152 and S 255. The root mean square of all the frequencies at Γ, with the three acoustic ones as zero, is 208 cm⁻¹."]}, "run_times": {"this_calculation": ["VASP, BEEF-vdW forces in one displaced cell for Γ phonons, 26 runs (16 atoms, 120 k-points, spin-polarised): 13 to 29 min each on 16 vCPUs, summing to 8.5 h."]}}